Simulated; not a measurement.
{"formula": "BiGaO3", "space_group": "P4mm", "property": "Seebeck coefficient against doping and temperature", "of": {"carriers": "electrons"}, "method": {"name": "Boltzmann equation at a constant relaxation time, on HSE06's bands with spin–orbit coupling, as our own script fitted them to its levels and r²SCAN's", "program": "The DFT code and BoltzTraP2 26.3.1", "known_error": "In our only tests with gaps over 1 eV in r²SCAN, on three oxides and TiCoSb, whose gaps reach 2.2 eV, it fell short of all 14 measured coefficients, typically by a third."}, "notes": ["BoltzTraP2 interpolated the bands from 253 k-points that symmetry leaves distinct, and misses further points near the edges by about 1 meV.", "Each mass is that of one parabolic band with as many electrons and the same conductivity or Seebeck coefficient.", "The values without an axis are for grains of all orientations side by side.", "While one sign of carrier conducts, the coefficient depends on how the relaxation time changes with energy, and not on its length. The second set of values has scattering in proportion to the density of states, which in doped crystals missed measurements by more, nearly always falling short, and sometimes had the wrong sign.", "The highest power factor is sought among the dopings of 10¹⁷ to 10²¹ per cm³ that give the coefficient the carriers' own sign, and leave the Fermi level within 0.5 eV of the gap.", "Doping only moves the Fermi level in the static crystal's bands, which is crude at 10²¹ per cm³. Phonon drag and polarons are left out, and whether the crystal can be so doped or so heated isn't calculated.", "The remaining notes are on the crystal's structure and ground state.", "With spin–orbit coupling a gap in r²SCAN is usually too narrow, so it needn't be nearer the real one than the gap without."], "caution": "Some of these results are doubtful; see the notes after them.", "values": {"net_doping_per_cm3": [1e+18, 1e+19, 1e+20, 1e+21], "seebeck_coefficient_microvolt_per_K": {"300 K": [-373, -185, -55, null], "600 K": [-463, -268, -103, null], "900 K": [-516, -320, -142, null]}, "seebeck_coefficient_with_scattering_by_density_of_states_microvolt_per_K": {"300 K": [-326, -144, -33, null], "600 K": [-414, -221, -67, null], "900 K": [-465, -270, -98, null]}, "seebeck_coefficient_by_axis_microvolt_per_K": {"a": {"300 K": [-373, -185, -55, null], "600 K": [-463, -268, -103, null], "900 K": [-516, -320, -142, null]}, "c": {"300 K": [-372, -184, -55, null], "600 K": [-462, -268, -103, null], "900 K": [-516, -320, -142, null]}}, "conductivity_over_relaxation_time_1e18_per_ohm_m_s": {"300 K": [0.07, 0.7, 6.6, null], "600 K": [0.068, 0.68, 6.4, null], "900 K": [0.066, 0.66, 6.3, null]}, "conductivity_over_relaxation_time_by_axis_1e18_per_ohm_m_s": {"a": {"300 K": [0.074, 0.74, 7.0, null], "600 K": [0.072, 0.72, 6.8, null], "900 K": [0.07, 0.69, 6.6, null]}, "c": {"300 K": [0.062, 0.62, 5.8, null], "600 K": [0.06, 0.6, 5.7, null], "900 K": [0.058, 0.58, 5.5, null]}}, "fermi_level_above_the_conduction_band_bottom_eV": {"300 K": [-0.05, 0.03, 0.19, null], "600 K": [-0.15, -0.02, 0.18, null], "900 K": [-0.27, -0.09, 0.16, null]}, "conductivity_mass_in_electron_masses": {"300 K": [0.4, 0.4, 0.43, null], "600 K": [0.41, 0.41, 0.44, null], "900 K": [0.43, 0.43, 0.45, null]}, "seebeck_mass_in_electron_masses": {"300 K": [0.39, 0.39, 0.4, null], "600 K": [0.39, 0.39, 0.4, null], "900 K": [0.4, 0.4, 0.41, null]}, "highest_power_factor_over_relaxation_time_1e10_W_per_m_K2_s": {"300 K": 2.6, "600 K": 7.1, "900 K": 13}, "doping_at_that_power_factor_per_cm3": {"300 K": 2e+19, "600 K": 6e+19, "900 K": 1e+20}, "seebeck_coefficient_at_that_power_factor_microvolt_per_K": {"300 K": -133, "600 K": -133, "900 K": -137}, "gap_of_these_bands_eV": 2.65}, "structure": {"cell": {"a": 3.675, "c": 4.746}, "sites": [["Bi", "1a", 0, 0, 0], ["Ga", "1b", 0.5, 0.5, 0.4394], ["O", "1b", 0.5, 0.5, 0.8218], ["O", "2c", 0.5, 0, 0.2947]], "relaxed_in": "r²SCAN", "starting_structure": "a calculated one from the Open Quantum Materials Database"}, "ground_state": {"method": "r²SCAN", "program": "dft", "energy_above_hull_meV_per_atom": 35, "magnetic_order": "none"}, "notes_on_the_results": {"notes": ["The bands are r²SCAN's, corrected by a fit to HSE06's own levels at 64 k-points. Near the edges the fit misses a point that is left out of it by about 1 meV, on average.", "The bands have a gap of 2.65 eV, against a gap of 2.01 eV in r²SCAN with spin–orbit coupling.", "Within 0.3 eV of their bottom, the conduction bands have minima at Z (one valley). Valleys with a barrier of under 15 meV between them count as one.", "A null Seebeck coefficient at one doping is where the Fermi level would lie over 0.5 eV beyond the gap, which wasn't calculated.", "The remaining notes are on the crystal's structure and ground state.", "Another structure of this formula, a measured one (COD 4002370) in space group Pcca, lies 19 meV per atom below the crystal.", "Without spin–orbit coupling, a wide gap in r²SCAN of an oxide of Bi is typically within about 10% of the measured edge of absorption."]}, "run_times": {"this_property": ["r²SCAN+SOC single point with band energies, 4 runs (5 atoms, 150 k-points): from 8 s (bands at 16 k-points) to 20 s (bands at 91 k-points) on 4 vCPUs (Intel Xeon), summing to 54 s.", "r²SCAN+SOC single point with band energies (5 atoms, 150 k-points, bands at 154 k-points): 6 s on 16 vCPUs (AMD EPYC).", "Gaussian-process model of a hybrid's correction to the bands, 3 runs: 1 to 2 s each on 4 vCPUs (AMD EPYC), summing to 5 s.", "HSE06+SOC single point with band energies, 2 runs (5 atoms, 72 k-points, light settings): 19 s (bands at 20 k-points) and 66 s (bands at 28 k-points) on 16 vCPUs.", "BoltzTraP2, band interpolation and Boltzmann transport (5 atoms, 4 bands, 253 irreducible k-points): 7 s on 4 vCPUs (AMD EPYC).", "BoltzTraP2, band interpolation and search for valleys (5 atoms, 4 bands, 253 irreducible k-points): 5 s on 4 vCPUs (AMD EPYC).", "Together these used 29 vCPU-minutes."]}}